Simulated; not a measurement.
{"formula": "La2InN", "space_group": "Cmcm", "property": "orbital make-up of the electronic states", "method": {"name": "r²SCAN, with Löwdin's projections of the states", "program": "our DFT code", "known_error": "In our tests on 61 crystals, our DFT code and VASP agreed within 0.05 eV on a centre and 1 point on a share nine times in ten, but another choice of orbitals often changes a share by 10 to 60% of itself, and typically moves a centre by 0.1 eV, or by 0.3 for an early metal's d and 0.7 for a metal's p."}, "notes": ["Our DFT code projects the states on free atoms' orbitals, made orthogonal by Löwdin's method, and our own script averages over energy, so counts and shares are approximate.", "A shell's centre is the mean energy of the middle 80% of its filled states, over all its element's atoms, and its marks are the means around their 10% and 90% points. Its count includes its share of the bonds, so a formally empty shell has one too.", "What a shell has below the lowest energy that is counted, as in the 2s bands of N, O and F, is left out, so its count can be short.", "Energies are from the Fermi level, and states are counted down to −12 eV, or −17 for In 5s. A shell may have gaps between its marks, so its centre is a mean and needn't be a level. Weight in a distant band can pull a mark far out, and the centre too.", "Densities of states are of both spins, and are converged to about 5%, except beside narrow peaks and in dips. Those at the Fermi level are averaged over about 0.1 eV, so beside a steep edge they take in its tail.", "The rest of the states lies in shells that aren't named, such as most elements' outer s, or in no orbital, as between the atoms. Most metals' empty p shells aren't projected on, so their neighbours' counts and shares take in part of that weight.", "The d shell of La is wide enough to take in part of the neighbours' states, so its weight in the filled states and at the Fermi level can be too high.", "The f shell of La is empty in the free atom, so its count is mixed in from other states, and its weight in the filled states and at the Fermi level depends much on the projection.", "These states are calculated without spin–orbit coupling, which would split In 5p."], "structure": {"cell": {"a": 3.714, "b": 20.407, "c": 5.155}, "sites": [["La", "4c", 0, 0.1122, 0.25], ["La", "4c", 0, 0.2894, 0.25], ["In", "4c", 0, 0.4588, 0.25], ["N", "4c", 0, 0.6976, 0.25]], "relaxed_in": "r²SCAN", "starting_structure": "a calculated one from the Alexandria database"}, "values": {"filled_shells": {"La 5d": {"electrons_per_atom": 1.8, "centre_eV": -2.14, "lower_mark_eV": -4.2, "upper_mark_eV": -0.3}, "La 4f": {"electrons_per_atom": 0.2, "centre_eV": -2.11, "lower_mark_eV": -3.6, "upper_mark_eV": -0.2}, "In 5s": {"electrons_per_atom": 1.2, "centre_eV": -5.49, "lower_mark_eV": -7.1, "upper_mark_eV": -3.1}, "In 5p": {"electrons_per_atom": 2.0, "centre_eV": -1.83, "lower_mark_eV": -5.2, "upper_mark_eV": -0.6}, "N 2p": {"electrons_per_atom": 3.9, "centre_eV": -3.09, "lower_mark_eV": -3.7, "upper_mark_eV": -2.1}}, "states_at_the_fermi_level_per_eV_per_atom": 0.56, "mean_states_per_eV_per_atom_in_ranges_from_the_fermi_level": {"−1.5 to 0 eV": 0.51, "−0.3 to 0 eV": 0.45, "0 to 0.3 eV": 0.56, "0 to 1.5 eV": 0.74}, "shares_at_the_fermi_level_percent": {"La 5d": 62, "In 5p": 16, "La 4f": 10, "N 2p": 4, "In 5s": 1, "the rest": 7}, "states_at_the_fermi_level_per_eV_per_atom_of_its_element": {"La 5d": 0.7, "La 4f": 0.11, "In 5s": 0.026, "In 5p": 0.36, "N 2p": 0.089}}, "ground_state": {"method": "r²SCAN", "program": "our DFT code", "energy_above_hull_meV_per_atom": 45, "magnetic_order": "none"}, "notes_on_the_results": {"notes": ["Within 1.5 eV of the Fermi level the density of states, per eV and atom and averaged over about 0.1 eV, is highest (0.92) at +0.95 eV. Within 1.5 eV of the Fermi level it is lowest (0.37) at −0.35 eV."]}, "run_times": {"this_property": ["Our DFT code, r²SCAN single point with density of states (8 atoms, 700 k-points, 4,212-point k-mesh for the density of states): 48 s on 16 vCPUs (AMD EPYC)."]}}